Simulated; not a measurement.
{"formula": "NbV2Al", "space_group": "Fm-3m", "property": "phonon spectrum", "method": {"name": "harmonic phonons by finite displacements in r²SCAN", "program": "The DFT code for the forces and phonopy 4.13 for the interpolation, with our own scripts for the force constants and sums", "known_error": "In our tests of r²SCAN on magnetic insulators, mostly with a U, the highest optical frequency at Γ, without any longitudinal shift, was typically 1% from the measured one and at worst 35% (17 crystals), and the entropy, which lacks the spins' part, up to 22% too low (4)."}, "notes": ["The force constants are from frozen waves at 6 distinct wavevectors, on a superlattice that is at least 12 Å across.", "The LO–TO splitting is from Born charges and ε∞ found by perturbation theory with PBEsol+U, on the crystal as relaxed in PBEsol+U, with a U of 2.4 eV on V, so the longitudinal modes and the highest frequency are less sure than the rest.", "The optical frequencies at Γ are without the shift of the longitudinal modes.", "The sums over the modes are given whether or not the crystal survives to each temperature, and leave out anharmonicity, thermal expansion and the spins' part.", "An instability between the calculated wavevectors could be missed, as could a weak one to a uniform strain.", "The Debye temperature is that of a Debye spectrum with the same mean frequency, and can lie far from the usual one, which rests on the sound waves.", "The dispersion's lines are in the reciprocal axes of the conventional cell, and run from Γ up to the wave that doubles the primitive cell. A point with * is interpolated, which is least sure for the lowest branches, and can make a real mode imaginary. At ζ = 0 the longitudinal modes have their shift for that direction.", "The remaining notes are on the crystal's structure and ground state.", "In an intermetallic compound, boride, carbide or silicide of a transition metal, the gap in r²SCAN can be too wide as well as too narrow.", "r²SCAN can choose the wrong magnetic order, or give one to a crystal that really has none."], "structure": {"cell": {"a": 6.282}, "sites": [["Nb", "4a", 0, 0, 0], ["V", "8c", 0.25, 0.25, 0.25], ["Al", "4b", 0.5, 0.5, 0.5]], "relaxed_in": "r²SCAN", "starting_structure": "a calculated one from the Alexandria database"}, "values": {"has_imaginary_modes": false, "highest_frequency_cm-1": 353, "optical_frequencies_at_gamma_cm-1": [201, 201, 201, 218, 218, 218, 335, 335, 335], "highest_longitudinal_frequency_at_gamma_cm-1": 353, "frequencies_at_zone_boundary_cm-1": {"L": [143, 143, 160, 160, 212, 240, 253, 253, 253, 323, 331, 331], "X": [152, 152, 205, 206, 206, 211, 211, 248, 286, 305, 338, 338]}, "dispersion_cm-1": {"(ζ, 0, 0)": {"ζ = 0": [0, 0, 0, 201, 201, 201, 218, 218, 237, 335, 335, 353], "ζ = 1/4*": [59, 59, 78, 189, 189, 218, 237, 237, 238, 332, 332, 349], "ζ = 1/2": [112, 112, 143, 176, 176, 240, 251, 254, 254, 330, 330, 336], "ζ = 3/4*": [153, 153, 170, 170, 188, 243, 243, 244, 277, 317, 334, 334], "ζ = 1": [152, 152, 205, 206, 206, 211, 211, 248, 286, 305, 338, 338]}, "(ζ, ζ, 0)": {"ζ = 0": [0, 0, 0, 201, 201, 201, 218, 218, 237, 335, 335, 353], "ζ = 1/4*": [56, 83, 121, 185, 201, 206, 224, 251, 261, 332, 336, 337], "ζ = 1/2": [107, 155, 166, 210, 212, 216, 222, 250, 266, 324, 334, 336], "ζ = 3/4*": [143, 178, 190, 197, 212, 212, 224, 247, 269, 320, 333, 337], "ζ = 1": [152, 152, 205, 206, 206, 211, 211, 248, 286, 305, 338, 338]}, "(ζ, ζ, ζ)": {"ζ = 0": [0, 0, 0, 201, 201, 201, 218, 218, 237, 335, 335, 353], "ζ = 1/8*": [41, 41, 80, 198, 198, 200, 227, 227, 253, 334, 334, 346], "ζ = 1/4*": [81, 81, 148, 191, 191, 206, 241, 241, 274, 331, 333, 333], "ζ = 3/8*": [118, 118, 176, 176, 190, 233, 250, 250, 263, 325, 332, 332], "ζ = 1/2": [143, 143, 160, 160, 212, 240, 253, 253, 253, 323, 331, 331]}}, "density_of_states": {"bin_width_cm-1": 20, "percent_of_modes": [0, 0, 0, 1, 1, 2, 4, 7, 10, 9, 10, 11, 14, 6, 0, 1, 23, 0]}, "mean_frequency_cm-1": 232, "mean_frequency_by_element_cm-1": {"Nb": 190, "V": 222, "Al": 295}, "debye_temperature_of_the_mean_frequency_K": 446, "widest_gap_cm-1": 19, "branch_groups": [{"branches": 9, "range_cm-1": [0, 286], "kinetic_energy_percent": {"V": 59, "Nb": 33}}, {"branches": 3, "range_cm-1": [305, 353], "kinetic_energy_percent": {"Al": 75, "V": 23}}], "zero_point_energy_meV_per_atom": 43.2, "vibrational_free_energy_meV_per_atom": {"50 K": 43, "100 K": 42, "200 K": 30, "298 K": 9, "600 K": -97, "1000 K": -296}, "vibrational_entropy_J_per_K_mol_atoms": {"50 K": 0.9, "100 K": 5.4, "200 K": 16.4, "298 K": 24.8, "600 K": 41.2, "1000 K": 53.7}, "isochoric_heat_capacity_J_per_K_mol_atoms": {"50 K": 2.8, "100 K": 11.1, "200 K": 19.7, "298 K": 22.3, "600 K": 24.3, "1000 K": 24.7}, "isochoric_specific_heat_at_298_K_J_per_g_K": 0.403, "mean_on_site_force_constant_N_per_m": {"Nb": 214, "V": 159, "Al": 145}, "rms_displacement_along_one_axis_at_298_K_Å": {"Nb": 0.058, "V": 0.066, "Al": 0.07}, "rms_displacement_along_one_axis_at_0_K_Å": {"Nb": 0.033, "V": 0.041, "Al": 0.048}}, "ground_state": {"method": "r²SCAN", "program": "dft", "energy_above_hull_meV_per_atom": 0, "magnetic_order": "antiferromagnetic"}, "notes_on_the_results": {"notes": ["The zone's boundary is listed only where a wave doubles the cell. The softest mode there has 67% of its kinetic energy on Nb and 33% on V, and moves the atoms mostly across the wavevector. Nb moves furthest.", "The forces are those of its calculated antiferromagnetic order at 0 K."]}, "run_times": {"this_property": ["r²SCAN single point (4 atoms, 1,024 k-points, spin-polarised): 18 s on 4 vCPUs (Intel Xeon).", "r²SCAN single point, 11 runs (spin-polarised): from 28 s (4 atoms, 1,024 k-points) to 2.4 min (16 atoms, 256 k-points) on 16 vCPUs (Intel Xeon), summing to 15 min.", "PBEsol+U single point, 2 runs (4 atoms, spin-polarised): 6 s (5×5×5 k-mesh) and 6 s (9×9×9 k-mesh) on 4 vCPUs (Intel Xeon).", "PBEsol+U relaxation (4 atoms, 5×5×5 k-mesh, spin-polarised, 4 steps): 7 s on 4 vCPUs (Intel Xeon).", "PBEsol+U single point with band energies, 3 runs (4 atoms, 9×9×9 k-mesh, spin-polarised): from 8 s (bands at 11 k-points) to 11 s (bands at 74 k-points) on 4 vCPUs (Intel Xeon), summing to 29 s.", "PBEsol+U DFPT permittivity and Born charges with their ground state (4 atoms, 7×7×7 k-mesh, further k-points of its own for the field's response, spin-polarised): 23 s on 4 vCPUs (Intel Xeon).", "phonopy, phonon spectrum and thermal properties from given force constants (4 atoms): 2 s on 4 vCPUs (AMD EPYC).", "phonopy, phonon density of states from given force constants (4 atoms): 3 s on 4 vCPUs (AMD EPYC).", "phonopy, phonon dispersion from given force constants (4 atoms): 2 s on 4 vCPUs (AMD EPYC).", "Together these used 4.1 vCPU-hours."]}}